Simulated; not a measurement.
{"formula": "SiC", "crystal": "4H-SiC", "space_group": "P6_3mc", "property": "how much a point defect lowers the lattice thermal conductivity", "of": {"defect": "B on Si's site", "site": "2b (0.3333, 0.6667, 0.25)", "charge": -1, "unpaired_electrons": 0, "guest's_distance_from_that_site_in_r²SCAN_Å": 0.0, "masses_amu": {"B": 10.8, "Si": 28.1}, "1e20_per_cm3_as_percent_of_the_atoms": 0.1}, "series": ["Defects on Si's site in 4H-SiC, at a charge of −1, as scatterers of heat", "B on Si's site in 4H-SiC, at each charge, as a scatterer of heat", "B on Si's site in different crystals, at a charge of −1, as a scatterer of heat"], "method": {"programs": "VASP 6.6.1 for the forces, phono3py 4.13 for three-phonon scattering and the Boltzmann equation, FourPhonon 1.3 for four-phonon scattering, and our own scripts for the sum over the three lowest branches, isotope scattering (by Tamura's formula), relaxations, force constants and T-matrix", "steps": ["The defect's spin and starting structure were taken from a separate search of ours in VASP, among several structures. By that search's energies in r²SCAN, set against HSE06's band edges, this is its stable charge for Fermi levels from 0.38 to 3.14 eV above the valence-band top, in a gap of 3.14 eV.", "It was relaxed in r²SCAN in supercells of 72 and 256 sites, and from r²SCAN's structure in HSE06 and in PBEsol in 72, each at that method's own lattice constants, in a uniform background charge. Since one k-point can distort a defect in the small supercell, r²SCAN relaxed it there with 3 symmetric ones, and the force that one alone then leaves was taken out of the other two methods' relaxations. Its distances and stretching constants are given for the large supercell in r²SCAN, and for the small one in the other two.", "In each of those, force constants were calculated for the guest and its first neighbours, and for any far-moved or spin-bearing atoms and their neighbours, by moves of ±0.02 Å, with symmetry used for equivalent atoms. In r²SCAN's small supercell that was done for the nearest 17 atoms, out to about the second neighbours, and every method takes the outer ones' part from there. HSE06 and PBEsol take the change from the small supercell to the large one from r²SCAN. Further out, to about 8 Å, the change in the force constants comes from the defect's strain and the pure crystal's third-order constants.", "Each phonon's rate of scattering is the T-matrix's, which holds to all orders for one defect in an endless crystal (after Mingo and others, 2010). It's averaged over the defect's orientations, multiplied by the concentration, and added to the phonon's other rates. A rate that is given for a frequency is a weighted mean over the phonons within about 12% of it, each scaled to it as the fourth power (or within about 20% and as the square, for the pure crystal's). So near a sharp resonance it can be far from the rate at that very frequency. Mass and bonds interfere, so their separate parts don't add up to the whole. A resonance here is a frequency at which one scattering channel's phase shift rises through an odd multiple of π/2, where that channel scatters as strongly as it can. It may be sharp or very broad, and is counted only if the shift goes on by at least 0.1π before it falls back. The shifts are found with the crystal's spectrum smoothed over about 0.2% of its highest frequency, so a resonance that needs a sharper feature of that spectrum, such as a flat band's edge, isn't counted. In 200 tests on coarser grids of frequencies and wavevectors, 96% gave the same result within 3%. In the others the lowest resonance moved by up to 60%, or was found on only one grid.", "The pure crystal was relaxed in each method, at 0 K and with no thermal expansion. HSE06's was relaxed in r²SCAN with the hybrid's change in the forces and stress added, as found in a supercell of 72 atoms.", "Its harmonic force constants come from moving each atom by ±0.02 Å, in r²SCAN in a supercell of 256 atoms. HSE06's and PBEsol's are those, plus the method's own difference from r²SCAN in 72 atoms. Each supercell has one k-point, away from Γ, and a cutoff of 420 eV. The dipoles' long-range part has VASP's Born charges in PBEsol, and the electronic permittivity in r²SCAN from our DFT code. It's multiplied by 1.02 in HSE06 and 0.92 in PBEsol, as fitted to their distant force constants.", "Its third- and fourth-order constants were fitted to the forces in small, randomly shaken supercells, in r²SCAN and in PBEsol. HSE06 has no fit of its own. It takes r²SCAN's, with the third order multiplied by 1.03, the ratio of the two methods' cubic forces in one shaken supercell.", "The conductivity is the lattice's alone, with three-phonon, four-phonon and natural isotope scattering, and is a mean over directions unless one is named. Relaxation times were summed over a mesh of 3,703 wavevectors, except in the three lowest branches, which our own script summed over 6,000 distinct ones that crowd towards Γ. There the three- and four-phonon rates are interpolated, with the three-phonon ones near Γ calculated on meshes two and four times as fine. For longer waves than were calculated, both are taken to fall as the square of the frequency. What the full solution of the Boltzmann equation adds to the relaxation times' result was taken from a mesh of 1,125 wavevectors, and the tunnelling between branches was added."], "known_error": "This method missed our pass mark against measurements at 300 K. For 11 impurities that give few free carriers, r²SCAN's added thermal resistivity is typically off by a factor of 1.6, either way, where the mark was 1.5. The worst three are off by 2.5 to 3, and the conductivity itself typically by 22%. Of 21 pairs of their samples that differ clearly, 15 are in the right order. A twelfth impurity gave no result. It's much worse for dopants that give free carriers. For five in Si, 3C-SiC and GaN, the measured added resistivity is typically four times r²SCAN's, and can be far more, probably because the carriers' own scattering is left out. So these values aren't those of a crystal with that many free carriers. The change in the force constants is cut off beyond the nearest atoms, in every method alike. Against r²SCAN's own forces for a frozen sound wave, on ten dopants, that put the bonds' part of the scattering off by about 10% in the middle of the acoustic band, and by a typical factor of 1.5 (2.7 at worst) at the lowest frequencies tested, either way. Against published calculations of 12 defects, r²SCAN's added resistivity is within 40% for nine. For three shallow dopants it's about two to four times smaller than theirs, which we haven't explained."}, "results": {"r²SCAN": {"mean_conductivity_at_300_K_without_free_carriers_W_per_m_K": {"pure": 412, "1e17 per cm³": 412, "1e18 per cm³": 411, "1e19 per cm³": 403, "1e20 per cm³": 347, "1e21 per cm³": 204}, "defects_per_cm3_that_lower_it_by": {"a tenth": 5.4e+19, "half": 9.7e+20}, "with_1e20_defects_per_cm3": {"fall_at_300_K_percent": 16, "added_thermal_resistivity_at_300_K_m_K_per_kW": 0.46, "conductivity_at_300_K_with_part_of_the_scattering_W_per_m_K": {"the change of mass alone": 355, "the change of the bonds alone": 361}, "other_conductivities_W_per_m_K": {"across c, at 300 K": {"pure": 438, "with_defects": 364}, "along c, at 300 K": {"pure": 360, "with_defects": 313}, "at 200 K": {"pure": 898, "with_defects": 703}, "at 400 K": {"pure": 260, "with_defects": 227}, "at 600 K": {"pure": 150, "with_defects": 137}, "with boundaries that limit free paths to 20 nm, at 300 K": {"pure": 32.1, "with_defects": 28.7}, "with boundaries that limit free paths to 100 nm, at 300 K": {"pure": 93.8, "with_defects": 77.3}, "with boundaries that limit free paths to 1000 nm, at 300 K": {"pure": 233, "with_defects": 187}}, "below_which_half_of_the_heat_is_carried_by_relaxation_times_at_300_K": {"frequency_THz": {"pure": 5.1}, "free_path_nm": {"pure": 700}}, "mean_scattering_rates_of_phonons_at_300_K_per_ns": {"2 THz": {"by_the_defects": 0.034, "by_their_mass_alone": 0.026, "by_their_bonds_alone": 0.0098, "in_the_pure_crystal": 1.9}, "3 THz": {"by_the_defects": 0.16, "by_their_mass_alone": 0.13, "by_their_bonds_alone": 0.054, "in_the_pure_crystal": 6.6}, "4 THz": {"by_the_defects": 0.49, "by_their_mass_alone": 0.41, "by_their_bonds_alone": 0.19, "in_the_pure_crystal": 6.6}, "6 THz": {"by_the_defects": 2.4, "by_their_mass_alone": 2.2, "by_their_bonds_alone": 1.4, "in_the_pure_crystal": 22}, "8 THz": {"by_the_defects": 11, "by_their_mass_alone": 8.0, "by_their_bonds_alone": 8.0, "in_the_pure_crystal": 30}, "12 THz": {"by_the_defects": 75, "by_their_mass_alone": 59, "by_their_bonds_alone": 38, "in_the_pure_crystal": 100}}}, "lowest_resonance": "none up to 13 THz, below which over 90% of the pure crystal's heat is carried", "the_guest's_neighbours": [{"to": "3 C", "distance_Å": 1.77, "stretching_constant_eV_per_Å2": 2.7}, {"to": "1 C", "distance_Å": 1.78, "stretching_constant_eV_per_Å2": 2.2}], "Si's_neighbours_in_the_pure_crystal": [{"to": "4 C", "distance_Å": 1.89, "stretching_constant_eV_per_Å2": 10.0}], "principal_stiffnesses_against_moving_that_atom_alone_eV_per_Å2": {"B": [15.1, 15.8, 15.8], "Si in the pure crystal": [25.7, 26.5, 26.5]}}, "HSE06": {"mean_conductivity_at_300_K_without_free_carriers_W_per_m_K": {"pure": 454, "1e17 per cm³": 454, "1e18 per cm³": 453, "1e19 per cm³": 443, "1e20 per cm³": 377, "1e21 per cm³": 217}, "defects_per_cm3_that_lower_it_by": {"a tenth": 4.9e+19, "half": 8.7e+20}, "with_1e20_defects_per_cm3": {"fall_at_300_K_percent": 17, "added_thermal_resistivity_at_300_K_m_K_per_kW": 0.45, "conductivity_at_300_K_with_part_of_the_scattering_W_per_m_K": {"the change of mass alone": 386, "the change of the bonds alone": 403}, "other_conductivities_W_per_m_K": {"across c, at 300 K": {"pure": 482, "with_defects": 395}, "along c, at 300 K": {"pure": 396, "with_defects": 340}, "at 200 K": {"pure": 973, "with_defects": 750}, "at 400 K": {"pure": 287, "with_defects": 248}, "at 600 K": {"pure": 165, "with_defects": 150}, "with boundaries that limit free paths to 20 nm, at 300 K": {"pure": 33.0, "with_defects": 29.5}, "with boundaries that limit free paths to 100 nm, at 300 K": {"pure": 98.2, "with_defects": 80.0}, "with boundaries that limit free paths to 1000 nm, at 300 K": {"pure": 251, "with_defects": 198}}, "below_which_half_of_the_heat_is_carried_by_relaxation_times_at_300_K": {"frequency_THz": {"pure": 5.1}, "free_path_nm": {"pure": 820}}, "mean_scattering_rates_of_phonons_at_300_K_per_ns": {"2 THz": {"by_the_defects": 0.033, "by_their_mass_alone": 0.026, "by_their_bonds_alone": 0.0083, "in_the_pure_crystal": 1.8}, "3 THz": {"by_the_defects": 0.16, "by_their_mass_alone": 0.13, "by_their_bonds_alone": 0.046, "in_the_pure_crystal": 6.0}, "4 THz": {"by_the_defects": 0.48, "by_their_mass_alone": 0.41, "by_their_bonds_alone": 0.17, "in_the_pure_crystal": 5.9}, "6 THz": {"by_the_defects": 2.5, "by_their_mass_alone": 2.2, "by_their_bonds_alone": 1.2, "in_the_pure_crystal": 20}, "8 THz": {"by_the_defects": 12, "by_their_mass_alone": 8.2, "by_their_bonds_alone": 6.6, "in_the_pure_crystal": 30}, "12 THz": {"by_the_defects": 75, "by_their_mass_alone": 58, "by_their_bonds_alone": 29, "in_the_pure_crystal": 91}}}, "lowest_resonance": "none up to 13 THz, below which over 90% of the pure crystal's heat is carried", "the_guest's_neighbours": [{"to": "4 C", "distance_Å": 1.77, "stretching_constant_eV_per_Å2": 3.1}], "Si's_neighbours_in_the_pure_crystal": [{"to": "4 C", "distance_Å": 1.88, "stretching_constant_eV_per_Å2": 10.5}], "principal_stiffnesses_against_moving_that_atom_alone_eV_per_Å2": {"B": [16.2, 16.9, 16.9], "Si in the pure crystal": [26.4, 27.1, 27.1]}}, "PBEsol": {"mean_conductivity_at_300_K_without_free_carriers_W_per_m_K": {"pure": 415, "1e17 per cm³": 415, "1e18 per cm³": 414, "1e19 per cm³": 405, "1e20 per cm³": 347, "1e21 per cm³": 199}, "defects_per_cm3_that_lower_it_by": {"a tenth": 5.2e+19, "half": 8.9e+20}, "with_1e20_defects_per_cm3": {"fall_at_300_K_percent": 16, "added_thermal_resistivity_at_300_K_m_K_per_kW": 0.47, "conductivity_at_300_K_with_part_of_the_scattering_W_per_m_K": {"the change of mass alone": 355, "the change of the bonds alone": 375}, "other_conductivities_W_per_m_K": {"across c, at 300 K": {"pure": 440, "with_defects": 364}, "along c, at 300 K": {"pure": 363, "with_defects": 313}, "at 200 K": {"pure": 888, "with_defects": 687}, "at 400 K": {"pure": 262, "with_defects": 228}, "at 600 K": {"pure": 151, "with_defects": 138}, "with boundaries that limit free paths to 20 nm, at 300 K": {"pure": 31.6, "with_defects": 28.2}, "with boundaries that limit free paths to 100 nm, at 300 K": {"pure": 92.0, "with_defects": 75.3}, "with boundaries that limit free paths to 1000 nm, at 300 K": {"pure": 230, "with_defects": 184}}, "below_which_half_of_the_heat_is_carried_by_relaxation_times_at_300_K": {"frequency_THz": {"pure": 4.9}, "free_path_nm": {"pure": 850}}, "mean_scattering_rates_of_phonons_at_300_K_per_ns": {"2 THz": {"by_the_defects": 0.037, "by_their_mass_alone": 0.03, "by_their_bonds_alone": 0.009, "in_the_pure_crystal": 2.2}, "3 THz": {"by_the_defects": 0.18, "by_their_mass_alone": 0.15, "by_their_bonds_alone": 0.051, "in_the_pure_crystal": 6.0}, "4 THz": {"by_the_defects": 0.55, "by_their_mass_alone": 0.48, "by_their_bonds_alone": 0.19, "in_the_pure_crystal": 5.8}, "6 THz": {"by_the_defects": 2.9, "by_their_mass_alone": 2.5, "by_their_bonds_alone": 1.3, "in_the_pure_crystal": 23}, "8 THz": {"by_the_defects": 16, "by_their_mass_alone": 11, "by_their_bonds_alone": 7.8, "in_the_pure_crystal": 35}, "12 THz": {"by_the_defects": 86, "by_their_mass_alone": 69, "by_their_bonds_alone": 26, "in_the_pure_crystal": 100}}}, "lowest_resonance": "none up to 12 THz, below which over 90% of the pure crystal's heat is carried", "the_guest's_neighbours": [{"to": "4 C", "distance_Å": 1.76, "stretching_constant_eV_per_Å2": 3.2}], "Si's_neighbours_in_the_pure_crystal": [{"to": "4 C", "distance_Å": 1.89, "stretching_constant_eV_per_Å2": 10.1}], "principal_stiffnesses_against_moving_that_atom_alone_eV_per_Å2": {"B": [15.3, 16.0, 16.0], "Si in the pure crystal": [24.6, 25.3, 25.3]}}}, "agreement": "At 300 K, 1e20 of these defects per cm³ lower the mean conductivity by 16% in r²SCAN, 17% in HSE06 and 16% in PBEsol. So the methods agree closely on the added resistivity, whose largest value is 1.05 times the smallest. Beside that of the Si that it replaces, the guest's mean stiffness is 41% lower in r²SCAN, 38% lower in HSE06 and 37% lower in PBEsol. In r²SCAN and HSE06 the changes of mass and of the bonds scatter about equally; in PBEsol the change of mass alone scatters more than that of the bonds. None of them has a resonance in the range that was searched.", "structure": {"host": {"cell_in_Å": {"r²SCAN": {"a": 3.076, "c": 10.071}, "HSE06": {"a": 3.069, "c": 10.048}, "PBEsol": {"a": 3.079, "c": 10.08}}, "sites_in_r²SCAN": [["Si", "2a", 0.0, 0.0, 0.0], ["Si", "2b", 0.3333, 0.6667, 0.25], ["C", "2a", 0.0, 0.0, 0.1874], ["C", "2b", 0.3333, 0.6667, 0.4381]], "starting_structure": "a calculated one from the Alexandria database"}, "the_guest's_place_in_r²SCAN_as_fractions_of_the_cell": [0.334, 0.667, 0.25], "nearby_atoms_in_r²SCAN_in_Å_from_the_guest_with_x_along_a_and_y_in_the_plane_of_a_and_b": [["B", 0.0, 0.0, 0.0], ["C", 1.44, 0.83, -0.59], ["C", 0.0, -1.67, -0.59], ["C", -1.45, 0.83, -0.59], ["C", 0.0, 0.0, 1.78], ["Si", 1.51, 0.87, -2.47], ["Si", 0.0, -1.75, -2.47], ["Si", 0.0, -1.74, 2.48], ["Si", -1.52, 0.87, -2.47], ["Si", -1.51, 0.87, 2.48], ["Si", -1.52, 2.62, 0.0], ["Si", 1.51, -2.62, 0.0], ["Si", 3.03, 0.0, 0.0], ["Si", 1.51, 0.87, 2.48], ["Si", 1.51, 2.62, 0.0], ["Si", -3.03, 0.0, 0.0], ["Si", -1.51, -2.62, 0.0]]}, "notes": {"on all the methods": ["These values are for this defect alone, spread at random, with no clusters or precipitates. The higher concentrations may be far more than the crystal can dissolve.", "A charged defect comes with free carriers or with other defects that balance its charge, and their own scattering is left out, as is any heat that carriers conduct. For a shallow dopant, the free carriers can scatter more than the dopant does.", "The charge's pull on the ions is included only within the supercell. In 16 tests in r²SCAN, carrying it on to 11 Å by Coulomb's law typically raised the added resistivity by about 10% (from −4 to +21%), so it's probably a little low here, unless other charges screen that pull. The rates at the lowest frequencies typically rose by half, and at most nearly threefold, while some others fell. In 56 more tests it moved the lowest resonance by over 10% in about a tenth, and at most by a factor of two.", "Spin–orbit coupling is left out.", "In r²SCAN, the added resistivity at 1e20 per cm³ changes by 1.7% without the finest mesh of wavevectors, by relaxation times, and by 5.8% if the second neighbours' own force constants come from the strain alone.", "The pure crystal's own force constants and scattering rates were calculated once beforehand, in 392 core-hours, which the runs below leave out.", "VASP prints its BRMIX warning once in a charged cell's first, rough run, since that starts from neutral atoms' density. That one is harmless."]}, "run_times": ["r²SCAN relaxation in VASP, 2 runs (72 to 256 atoms): 262 to 1,528 s each on 32 vCPUs (AMD EPYC).", "r²SCAN relaxation in VASP (72 atoms): 54 s on 16 vCPUs (Intel Xeon).", "r²SCAN force constants in VASP (72 atoms): 1,144 s on 16 vCPUs (AMD EPYC).", "the change in the force constants, and the supercell's stability, 4 runs: 1 to 2 s each on 4 vCPUs (AMD EPYC).", "r²SCAN force constants in VASP, 3 runs (256 atoms): 1,457 to 2,404 s each on 32 vCPUs (AMD EPYC, Intel Xeon).", "the T-matrix, and the Boltzmann equation in phono3py, 3 runs: 242 to 248 s each on 16 vCPUs (Intel Xeon).", "the scattering's phase shifts, for any resonances, 3 runs: 78 to 97 s each on 16 vCPUs (AMD EPYC).", "HSE06 relaxation in VASP (72 atoms): 218 s on 16 vCPUs (AMD EPYC).", "HSE06 force constants in VASP (72 atoms): 1,110 s on 16 vCPUs (AMD EPYC).", "PBEsol relaxation in VASP (72 atoms): 58 s on 16 vCPUs (AMD EPYC).", "PBEsol force constants in VASP (72 atoms): 177 s on 16 vCPUs (Intel Xeon)."]}